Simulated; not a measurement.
{"formula": "HoPtSn", "space_group": "P-62m", "property": "optical response and colour of a metal", "method": {"name": "r²SCAN", "program": "our DFT code", "known_error": "In our tests on 21 metals, its reflectance near 633 nm missed the measured one by 4 percentage points in the median, but by 19 to 28 in copper, TiN and AuAl₂, and in an earlier test by 38 in VN."}, "notes": ["The spectrum is that of independent particles, without local fields or spin–orbit coupling. The free electrons' damping isn't calculated, but taken as 0.1 eV. The transitions between bands are smeared by 0.1 eV, and their lifetimes, which would smooth peaks and dips, are left out.", "A reflectance is a flat surface's at normal incidence, and the colour is that of its mirror reflection in daylight. They and ε are means over polarisations. The film is free-standing and has that mean ε, and the sunlight is AM1.5G. The sphere is far smaller than the wavelength, and a value for a range is a mean over photon energy. The dip is the lowest clear local minimum from 390 to 750 nm, and its place is only rough.", "The 4f electrons of Ho are held in the core, so every transition from or to them is missing.", "The lowest plasmon is taken as the first energy at which ε₁ rises through zero with an ε₂ under 2, or under 5 if that zero is sharp. The strongest peak of energy loss can lie far higher. Over 8 eV ε₁ often grazes zero, so the plasmon can be many eV wide, and another zero could have counted. Its energy hasn't been tested against measurement.", "The remaining notes are on the crystal's structure and ground state.", "Ho is calculated as trivalent, with its 4f electrons held in the core, so their moment and levels are left out. Its PAW file is pslibrary's, regenerated with an added f projector that was set by agreement with VASP.", "The ground state's values with spin–orbit coupling are our DFT code's without it, plus the changes that VASP finds in r²SCAN, since our DFT code can't add it with our PAW files that hold 4f electrons in the core."], "caution": "The crystal's structure or ground state is in some doubt; see the notes after the results.", "values": {"unscreened_plasma_energy_of_free_electrons_eV": 3.01, "least_unscreened_plasma_energy_over_polarisations_eV": 2.34, "polarisation_of_plasmon_and_onset": "along c", "lowest_plasmon_eV": 14.79, "interband_onset_eV": null, "reflectance_percent": {"450 nm": 40, "550 nm": 48, "633 nm": 55, "650 nm": 55}, "permittivity_at_633_nm": {"ε1": 3.0, "ε2": 23}, "dip_in_reflectance": {"wavelength_nm": 460, "reflectance_percent": 40}, "interband_ε2": {"0.5 eV": 8.3, "0.75 eV": 6.6, "1 eV": 14, "1.25 eV": 23, "1.5 eV": 29, "2 eV": 21, "3 eV": 18, "5 eV": 8.3}, "colour_CIELAB": {"L*": 76, "a*": 1, "b*": 7, "C*": 7}, "sunlight_absorbed_by_an_opaque_piece_percent": 49, "daylight_through_a_10_nm_film_percent": 24, "width_of_hyperbolic_range_eV": 0.02, "absorption_of_a_small_sphere_in_water_um2_per_um3": {"400 to 700 nm": 13, "700 to 1350 nm": 3.0}, "mean_interband_ε2_from_800_to_2500_nm": 16}, "structure": {"cell": {"a": 7.451, "c": 3.988}, "sites": [["Ho", "3f", 0.4052, 0, 0], ["Pt", "1a", 0, 0, 0], ["Pt", "2d", "1/3", "2/3", 0.5], ["Sn", "3g", 0.7407, 0, 0.5]], "relaxed_in": "r²SCAN", "starting_structure": "a measured one from the Crystallography Open Database"}, "ground_state": {"method": "r²SCAN", "program": "our DFT code", "energy_above_hull_meV_per_atom": 0, "magnetic_order_without_4f_moments": "none"}, "notes_on_the_results": {"notes": ["The free electrons' plasma energy is 3.01 eV (2.3 across c and 4.0 along c). The plasmon is given for light polarised along c, where the crystal conducts best. That polarisation's ε₁ first rises through zero at 0.70 eV, but with an ε₂ of 6.3 that is too damped to count as a plasmon. The lowest zero that is sharp, or has little loss, is the plasmon at 14.79 eV.", "Up to 8 eV, the mean ε₂ of the transitions between bands has local peaks of 29 at 1.6 eV and 18 at 3.1 eV. For light polarised along c, the ε₂ of the transitions between bands is already over 1 at 0.3 eV, the lowest energy that is looked at, so no onset is given. A clear window, in which it stays under 1 just above the plasmon, is looked for only where the plasmon lies under 5 eV.", "At 633 nm, by axis, ε is 6.3 + 26i across c and −3.5 + 17i along c.", "Between 0.5 and 5 eV, a small sphere of it in water absorbs with its most prominent peak at 2.60 eV, where its cross-section for each volume is 17 μm² per μm³ and ε is 3.5 + 9.0i for the polarisation that absorbs most. By 5 eV that cross-section has risen further, to 59. The sphere's plasmon needs ε₁ near −3.5 and a small ε₂.", "From 1.42 eV to 2.24 eV, ε₁ is negative for one polarisation and positive for another, and that is the widest of several such stretches. But to count as hyperbolic it has to be larger in size than ε₂ in both, and no such range is 0.05 eV wide. Within that stretch it comes nearest at 2.00 eV, where ε is 5.3 + 24i across c and −3.4 + 16i along c.", "The remaining notes are on the crystal's structure and ground state.", "Learned potentials relaxed some other structures of this formula and put them higher, and DFT didn't calculate them, so one may still be lower."]}, "run_times": {"this_property": ["Our DFT code, r²SCAN single point with independent-particle optics (9 atoms, 396 k-points, 85 empty bands): 23 min on 4 vCPUs (AMD EPYC)."]}}